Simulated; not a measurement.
{"step": "CO2* → CO* + O*", "face": "tetragonal WSi₂(112)", "about": "Part of a network of reactions for the thermal atomic layer deposition of WSi2 on itself. The slab was cut from the crystal at rev-vdW-DF2's lattice (a = 3.226, c = 7.858 Å), and is 8.4 Å thick, with its lowest 57% of atoms held and Si outermost. In rev-vdW-DF2 it had the lowest surface energy of 19 endings of 9 low-index faces that aren't polar, each in its smallest cell, at chemical potentials midway between those of the film's equilibria with its two neighbouring solids. In rev-vdW-DF2's tests of this slab with Cl, CO and an adatom, a finer k-mesh than the energies' moved an energy of adsorption by up to 0.005 eV (0.3%), a wider cell (where the site was the same) by 0.04 eV (2.4%), and more held layers by 0.09 eV (5.5%), where the percentages are of those energies' mean size. Its outer atoms shift off their symmetric places, in patterns that lie within 0.02 eV a cell of one another. The film is taken to be this form of the crystal, though it may grow in another, or be amorphous.", "method": "Plane-wave PAW DFT in our DFT code. rev-vdW-DF2 made the structures and vibrations, from starts that learned potentials proposed, and r²SCAN+rVV10, optB88-vdW and RPBE are single points on those structures. optB88-vdW is close kin to rev-vdW-DF2, so their agreement shows little, and RPBE has no dispersion, so it binds large fragments too weakly. A star marks what is adsorbed. Each fragment is alone in its cell on a clean face, where a film that grows is crowded and rough. Energies are electronic, with no zero-point energy unless they say so. The slab is W24Si60, with its lowest 48 atoms held, in a cell of 1.24 nm² by 25 Å, with a dipole correction. Its k-mesh is 2×2 shifted for structures and 3×3 for energies, which are extrapolated from a Gaussian smearing of 0.2 eV. Each energy had a search for lower electronic states. rev-vdW-DF2's also tested for a magnet, and the other methods have spin only where it found one. Wavenumbers are with the slab held still, so by the reduced mass the stretch of a bond to one of its atoms is too low, by up to about half where that atom is much the lighter. Reactants and products are each at their lowest found, and apart, from runs that aren't among those timed here. Free molecules and solids were relaxed in rev-vdW-DF2 too, in cells and meshes of their own, and each method has one cutoff for them and the slab. Atoms count as bonded within 1.22 times the sum of their covalent radii plus 0.1 Å, and hollows of different stacking aren't told apart.", "search": "The learned potential PET-MAD began 18 scans and 40 guesses with the bonds half made, and refined the lowest, which it also tried at 24 other places. Another learned potential climbed from 32 copies of the lowest tops. DFT tried 3 of the lowest paths, and a lower one may exist. Moves between sites and conformers are taken to be faster than the step. One calculator jumped between all these structures, which is the likely cause of any warning on its trajectory's energy.", "known_errors": ["Against 15 barriers of small molecules on Ru, Rh, Ir and NiAl, derived from measurements (three are those of functionals that match molecular beams, one of them RPBE), the mean absolute error was 0.41 eV (46% of the mean size) in rev-vdW-DF2, 0.50 (55%) in r²SCAN+rVV10, 0.35 (39%) in optB88-vdW and 0.16 (18%) in RPBE. On average rev-vdW-DF2 put the 7 from the gas 0.56 eV (77%) too low, the 5 splittings on the surface 0.29 eV (31%) too low and the 3 recombinations 0.28 eV (22%) too high. In rev-vdW-DF2, 29 differences between them of over 0.2 eV (0.87 on average) were 58% off, and 86% had the right sign. So rev-vdW-DF2 missed our pass mark (0.2 eV and 25%, with differences under 50% off and 85% right in sign). RPBE met it. Trends between faces are barely tested. No measured case had a halogen, a precursor or a large ligand, or was on Mo or a silicide.", "A random 162 steps were searched again on PET-MAD alone, about three times as hard and from another seed. In rev-vdW-DF2 its top was over 0.1 eV lower (about 14% of a typical barrier) in 24, and that much higher in 11. Only 10 of the lower ones were converged saddles that lead to the products, and those were at most 0.5 eV lower.", "As a test of the program alone, VASP made r²SCAN+rVV10 single points on the same structures for 1099 steps of smaller fragments without spin. Its barriers differed from our DFT code's by a mean 0.004 eV (0.6% of their mean size), and by at most 0.03."], "outcome": "The top is a saddle that was converged on DFT's forces, with a negative curvature along its mode. DFT relaxations from its two sides gave the structures before and after it. Those could stop at 0.05 eV/Å, so either may be a shelf and no true minimum.", "top_above_the_reactants_eV": {"rev-vdW-DF2": 0.69, "r²SCAN+rVV10": 0.71, "optB88-vdW": 0.59, "RPBE": 0.6, "range": "0.12 eV, 19% of their mean size (0.12 eV without RPBE)"}, "top_above_the_free_molecule_eV": {"rev-vdW-DF2": -0.29, "r²SCAN+rVV10": -0.4, "optB88-vdW": -0.37, "RPBE": 0.36, "range": "0.76 eV, 214% of their mean size (0.11 eV without RPBE)", "signs": "differ, but only by RPBE's"}, "reaction_energy_eV": {"rev-vdW-DF2": -0.04, "r²SCAN+rVV10": -0.04, "optB88-vdW": -0.17, "RPBE": 0.0, "range": "0.17 eV, of values near zero (0.13 eV without RPBE)", "signs": "too near zero to tell"}, "rates": {"about": "By transition-state theory, at kT/h over the highest in free energy of the top and the two sides, with no tunnelling, diffusion or count of equivalent paths. Where two fragments meet, a constant is per site, and is to be multiplied by both coverages. The adsorbate's atoms vibrate harmonically on a rigid slab, with imaginary modes and those under 50 cm⁻¹ raised to that, which understates the entropy of what is loosely bound.", "°C": [200, 300, 400], "forward": {"rev-vdW-DF2_zero_point_change_to_the_top_eV": -0.05, "rev-vdW-DF2_prefactor_over_the_top_at_300_°C_per_s": "4.4e+13", "log10_rate_constant_per_s": {"rev-vdW-DF2": [6.7, 8.0, 8.9], "r²SCAN+rVV10": [6.5, 7.8, 8.8], "optB88-vdW": [7.8, 8.9, 9.7], "RPBE": [7.6, 8.8, 9.6], "range": [1.3, 1.1, 0.9], "range_without_RPBE": [1.3, 1.1, 0.9]}}, "backward": {"rev-vdW-DF2_zero_point_change_to_the_top_eV": -0.02, "rev-vdW-DF2_prefactor_over_the_top_at_300_°C_per_s": "7.0e+12", "log10_rate_constant_per_s": {"rev-vdW-DF2": [5.2, 6.5, 7.5], "r²SCAN+rVV10": [5.1, 6.5, 7.4], "optB88-vdW": [4.9, 6.3, 7.3], "RPBE": [6.6, 7.7, 8.5], "range": [1.7, 1.4, 1.2], "range_without_RPBE": [0.3, 0.2, 0.2]}}, "from_the_gas": {"about": "Of an ideal gas that is trapped at every collision, and then either leaves or takes this step, on 15 sites a nm².", "collisions_per_site_and_s_at_10_Pa": [12000.0, 11000.0, 10000.0], "log10_chance_per_collision": {"rev-vdW-DF2": [-0.2, -0.4, -0.7], "r²SCAN+rVV10": [0.0, -0.1, -0.2], "optB88-vdW": [0.0, -0.1, -0.3], "RPBE": [-6.7, -5.9, -5.4], "range": [6.7, 5.8, 5.2], "range_without_RPBE": [0.2, 0.3, 0.5]}}}, "in_rev-vdW-DF2": {"apart": {"CO2*": "O to 1 Si (×2); C to 1 Si and 1 W", "CO*": "C to 1 W", "O*": "O to 2 Si"}, "along_the_path": {"before": {"eV_against_the_top_on_the_structures_mesh": -0.69, "parting_C2–O3_Å": 1.34, "bonded": "O to 1 Si (×2); C to 1 Si and 1 W"}, "top": {"eV_against_the_top_on_the_structures_mesh": 0.0, "parting_C2–O3_Å": 2.09, "bonded": "C to 1 W; O to 1 Si"}, "after": {"eV_against_the_top_on_the_structures_mesh": -0.2, "parting_C2–O3_Å": 2.82, "bonded": "C to 1 W; O to 1 Si"}}, "at_the_top": {"bonds_to_the_slab_Å": {"C2–W(s)": [2.13], "O3–Si(s)": [1.58]}, "own_bonds_Å": {"O1–C2": 1.17}, "bader_charge_e": -1.59, "bader_charges_e": {"O1": -1.11, "C2": 0.86, "O3": -1.33}, "work_function_eV": {"clean": 4.63, "with_it": 5.28}, "d_band_centre_of_the_bonded_atoms_when_clean_eV": -0.31, "largest_move_of_a_slab_atom_Å": 0.35, "wavenumbers_cm-1": "246i 73 124 176 314 412 443 844 1884", "structure_Å": "O1 0.00 0.00 2.09; C2 -0.35 -0.41 1.06; O3 -1.69 -1.89 1.67; W(s) -0.31 -0.38 -1.07; Si(s) -1.82 -2.19 0.13"}}, "notes": ["No barrier was sought between the gas and its adsorbed state."], "doubts": ["Some of these results are doubtful; see the notes after them."], "notes_on_the_results": {"doubts": ["O* moves distant atoms of the slab by up to 0.49 Å, so its energy may include a change of the face itself."]}, "run_times": ["a search for a fragment's poses with the learned potential PET-MAD (87 atoms): 728 s on 16 vCPUs (AMD EPYC).", "a search for a step's saddles with the learned potential PET-MAD (87 atoms): 1,438 s on 16 vCPUs (AMD EPYC).", "rev-vdW-DF2 search for a saddle and its ends in our DFT code, with the learned potential PET-MAD choosing the steps, 2 runs (87 atoms): 421 to 543 s each on 16 vCPUs (AMD EPYC).", "rev-vdW-DF2 relaxation of a slab in our DFT code (84 atoms): 26 s on 16 vCPUs (AMD EPYC).", "rev-vdW-DF2 single point on a slab in our DFT code, with a search for lower electronic states, 3 runs (84 to 87 atoms): 16 to 269 s each on 16 vCPUs (AMD EPYC).", "r²SCAN+rVV10 single point on a slab in our DFT code, with a search for lower electronic states, 2 runs (84 to 87 atoms): 82 to 142 s each on 16 vCPUs (AMD EPYC).", "optB88-vdW single point on a slab in our DFT code, with a search for lower electronic states, 2 runs (84 to 87 atoms): 29 to 49 s each on 16 vCPUs (AMD EPYC).", "RPBE single point on a slab in our DFT code, with a search for lower electronic states, 2 runs (84 to 87 atoms): 19 to 42 s each on 16 vCPUs (AMD EPYC).", "searches for saddles and their ends with a learned potential, and not DFT (87 atoms): 19 s on one shared H100.", "rev-vdW-DF2 force constants of an adsorbate by finite differences in our DFT code (87 atoms): 283 s on 16 vCPUs (AMD EPYC)."]}